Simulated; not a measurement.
{"formula": "Gd2GeCl2", "space_group": "P-3m1", "property": "electric field gradients and quadrupole couplings", "method": {"name": "r²SCAN+rVV10", "program": "dft", "known_error": "In our tests on 74 crystals, none a known magnet or with a U, 83 quadrupole couplings lay typically 10% from the measured ones, but small ones can be far off, and in four salts with nearly degenerate d orbitals Fe's Mössbauer splittings were mostly 1.6 to 3 times too large."}, "notes": ["The gradients are for atoms at rest. Vzz is the tensor's principal value of largest size. A coupling is the size of eQVzz/h, for the isotope's tabulated quadrupole moment Q (Stone, IAEA, INDC(NDS)-0833, 2021).", "Spin–orbit coupling is left out, which can move the gradients at and beside Gd. In our tests it moved some heavy elements' by next to nothing, and Bi's in Bi₂Se₃ by over half.", "The gradient at Gd is less sure than the known error says: in our tests on three metals, Gd's was 0.4 to 1.6 times the measured one.", "The gradients are those of the magnetic state, whose order, uneven filling of the orbitals or slight distortion can give a site a gradient or an asymmetry that the structure's symmetry forbids. Where it makes a site's atoms differ, the largest is given. An NQR line leaves out the hyperfine field of that order, which would split it.", "The remaining notes are on the crystal's structure and ground state.", "r²SCAN+rVV10 can choose the wrong magnetic order, or give one to a crystal that really has none."], "caution": "The crystal's structure or ground state is in some doubt; see the notes after the results.", "values": {"sites": {"Gd": {"Vzz_1e21_V_per_m2": 4.52, "asymmetry": 0.05, "isotope": "155Gd", "quadrupole_coupling_size_MHz": 139, "highest_NQR_line_MHz": 69.4}, "Ge": {"Vzz_1e21_V_per_m2": -1.07, "asymmetry": 0.13, "isotope": "73Ge", "quadrupole_coupling_size_MHz": 5.07, "highest_NQR_line_MHz": 0.843}, "Cl": {"Vzz_1e21_V_per_m2": -1.98, "asymmetry": 0.02, "Vzz_axis": "along c", "isotope": "35Cl", "quadrupole_coupling_size_MHz": 3.92, "highest_NQR_line_MHz": 1.96}}}, "structure": {"cell": {"a": 4.123, "c": 9.106}, "sites": [["Gd", "2d", "1/3", "2/3", 0.1794], ["Ge", "1a", 0, 0, 0], ["Cl", "2d", "1/3", "2/3", 0.6513]], "relaxed_in": "r²SCAN+rVV10", "starting_structure": "a calculated one, made by putting other elements into a structure from the Materials Project or the Crystallography Open Database and relaxing it with the learned potential PET-OMat"}, "ground_state": {"method": "r²SCAN+rVV10", "program": "dft", "energy_above_hull_meV_per_atom": 0, "magnetic_order": "antiferromagnetic"}, "notes_on_the_results": {"notes": ["By Löwdin's projections, Cl's p orbital along the axis of Vzz holds 1.83 electrons, and the two across it 1.80 each on average. These counts move charge from anions to cations, so they compare only between sites with like neighbours, and to about 0.03 electron. In our tests an imbalance of under 0.2 electron followed the gradient poorly.", "The remaining notes are on the crystal's structure and ground state.", "In r²SCAN+rVV10, a gap as narrow as this crystal's is often half the real one, or less."]}, "run_times": {"this_property": ["r²SCAN+rVV10 single point with electric field gradients (10 atoms, 432 k-points, spin-polarised): 92 s on 16 vCPUs (Intel Xeon).", "r²SCAN+rVV10 single point (10 atoms, 432 k-points, spin-polarised): 76 s on 16 vCPUs (Intel Xeon).", "Together these used 45 vCPU-minutes."]}}